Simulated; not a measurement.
{"material": "amorphous SiO₂/largely crystalline HfO₂ with an oxide layer of Ag, at 10.9×10¹⁴ cations/cm²", "family": "thinner and thicker dipole layers between amorphous silica and largely crystalline hafnia", "design": {"dopant": "Ag", "codopant": null, "share": 50, "cations": 12}, "added_cations_1e14_per_cm2": {"Ag": 10.88}, "method": "Learned potentials made this structure. NEP89 quenched the two films, and PET-MAD relaxed them, and then, with every mass set to 25 u, melted the middle of the stack at 5000 K, held it at 3200 K for 4.5 ps, cooled it to 1400 K in 9 ps and then to 100 K, and relaxed it. r²SCAN at 500 eV (PAW, Γ point, dipole correction) then relaxed it for up to 12 steps, towards 0.12 eV/Å. Atoms tagged 0 stayed where the potentials put them, and those tagged 2 moved as one body. The undoped stacks' and crystalline oxides' values were calculated beforehand in the DFT code, with the same PAW files. A threshold shift is the vacuum step of a blank, which is the same stack with a layer of HfO₂, less this stack's. The blank's layer has as many cations as this one. What HSE06 adds to the blank is taken from a blank with eight. No cell was tested for whether bonds still join the silica to the hafnia.", "check_against_measurements": "At this dose the method failed its check. With La, Al and Y, mean shifts from the blank were 0.37 V off, where predicting no shift gives 0.29, though the three came out in the measured order. From the stack with no layer, which wasn't the check's zero, they were 0.20 V off. The measured values were interpolated or scaled from other doses, and the other elements and quantities are unchecked at this one. No measured shift was compared for Ag.", "limits": "There is no silicon channel, gate metal or fixed charge, and the layer was put at the interface by hand. The potentials have no explicit long-range electrostatics. PET-MAD's energies favour large dipoles more than r²SCAN's do, so it probably exaggerates differences between layers. The slab's free faces can set its gap. The melt's height is fixed by an assumed volume for each oxide, which the added thickness mostly repeats.", "note": "This is one small glass. Its step scatters from glass to glass by 0.6 to 1.2 V, depending on the layer, so only the mean of many is a prediction. A state's shares are as the DFT code divides it among the atoms, and another division would give other shares.", "zero_of_the_shifts": "The blank only adds HfO₂ to HfO₂, which should shift nothing, yet its vacuum step lies 0.41 ± 0.05 V from that of the stack with no layer, for an unknown cause. So the zero of these shifts is unsure by about that much, and those from the blank were mostly more negative than the measured ones.", "threshold_shift_of_all_cells_V": {"mean": -1.134, "standard_error": 0.082, "cells": 111, "mean_from_the_stack_with_no_layer": -0.73}, "r2SCAN": {"vacuum_step_hafnia_less_silica_eV": -1.035, "slab_gap_eV": 0.681, "highest_filled_state_shares": {"O": 0.43, "Si": 0.01, "Hf": 0.01, "Ag": 0.55}, "lowest_empty_state_shares": {"O": 0.32, "Si": 0.02, "Hf": 0.01, "Ag": 0.64}, "threshold_shift_V": -0.909, "largest_force_left_eV_per_angstrom": 0.07, "dopants": {"Ag": {"effective_coordination_number": 2.39, "oxygen_bond_angstrom": 2.197, "share_of_its_oxygens_on_Si": 0.38, "share_of_its_oxygens_on_Hf": 0.62}}, "Si_O_Si_bridges": 45, "oxygens_on_one_Si": 6, "O_O_bonds": 0}, "structure_from_the_learned_potentials": {"cell_angstrom": [10.5, 10.5, 29.0], "elements": "O O O O O Si Si O O O O O O O Si O O Si O O O Si Si Si Si O O Si O O O Si O Si O O O O O O O Si O O O Si O Si O O Si Si O O Si O Si O O Si Si O O O Si O Si O O Si O Si Hf Hf Hf Hf Hf O O O O Hf O O Hf O Hf Hf Hf O O O O Hf O Hf O O O O O O O O O O O O O O O Hf Hf O Hf O Hf O O O Hf O Hf O O O O Hf O Hf O Hf Hf Hf O O O O O O O O O Hf O Ag O O O Ag Ag Ag Ag Ag Ag Ag Ag O O Ag Ag Ag", "tags": "111011110011111000011110100010110000011011011000010000010010110001100001212121212122212122111222111222212211211212212212111122111111212212212211111111111111111111", "positions_angstrom": [[3.499, 8.766, 12.97], [2.445, 7.295, 10.01], [2.452, 4.759, 9.729], [6.349, 4.383, 5.513], [6.883, 8.966, 9.056], [3.096, 5.963, 10.684], [3.859, 3.158, 13.973], [4.758, 6.057, 10.781], [3.03, 7.819, 5.865], [0.044, 4.913, 8.243], [0.092, 0.288, 9.703], [8.063, 0.68, 13.883], [7.838, 10.14, 11.364], [7.203, 4.872, 11.021], [2.868, 9.817, 11.915], [4.617, 9.996, 6.034], [5.6, 1.878, 5.519], [1.66, 4.864, 8.3], [2.139, 3.711, 7.267], [4.321, 4.65, 14.486], [7.16, 7.506, 11.154], [7.628, 3.368, 10.541], [2.48, 8.644, 9.155], [7.954, 4.515, 5.777], [6.37, 6.18, 10.518], [3.749, 8.804, 8.214], [10.024, 2.492, 7.199], [2.183, 3.877, 5.646], [6.502, 2.86, 9.553], [4.959, 3.397, 7.592], [1.279, 10.129, 12.184], [8.28, 0.926, 12.328], [3.728, 3.622, 5.217], [8.817, 10.15, 5.913], [9.662, 0.844, 5.182], [1.021, 2.878, 5.051], [1.15, 9.013, 8.212], [3.754, 0.684, 12.066], [6.488, 6.344, 8.916], [2.187, 6.271, 7.704], [7.626, 2.337, 11.792], [3.338, 2.062, 11.265], [5.723, 0.973, 7.992], [9.317, 8.596, 9.734], [2.822, 9.727, 10.298], [6.803, 7.678, 8.064], [1.872, 5.429, 5.238], [10.202, 9.527, 8.696], [5.679, 7.827, 6.895], [1.716, 1.961, 11.027], [5.149, 3.364, 5.965], [10.038, 2.383, 5.571], [9.385, 9.998, 7.414], [8.171, 4.303, 7.393], [5.798, 0.552, 6.41], [4.037, 2.131, 9.808], [9.48, 3.697, 8.141], [8.848, 3.365, 5.031], [9.875, 1.269, 12.037], [4.233, 8.568, 6.7], [7.818, 8.829, 10.402], [9.028, 3.321, 9.669], [7.244, 10.468, 6.03], [8.555, 5.945, 5.261], [9.135, 7.288, 5.98], [2.602, 5.897, 12.177], [5.25, 2.318, 8.758], [8.223, 7.359, 7.339], [0.26, 7.228, 6.158], [1.817, 6.752, 6.193], [8.934, 8.699, 5.178], [0.629, 0.753, 11.154], [0.931, 1.359, 23.533], [5.082, 4.962, 19.771], [3.526, 3.109, 22.448], [10.382, 8.296, 19.913], [8.774, 6.609, 22.425], [3.738, 3.079, 20.323], [2.41, 4.858, 22.152], [9.006, 6.661, 20.29], [7.654, 4.86, 22.14], [2.49, 3.124, 18.674], [4.897, 3.113, 23.921], [7.339, 10.103, 23.958], [6.191, 1.358, 23.544], [6.263, 10.06, 20.132], [3.527, 6.611, 22.445], [7.73, 3.042, 18.566], [8.772, 10.109, 22.424], [2.083, 3.107, 23.969], [0.971, 6.669, 19.543], [6.323, 6.648, 19.948], [8.399, 3.302, 16.585], [6.191, 4.859, 23.541], [10.141, 3.109, 23.9], [0.936, 4.856, 23.535], [1.626, 9.62, 16.683], [10.326, 4.524, 14.73], [9.092, 8.498, 18.399], [4.936, 1.365, 21.962], [4.936, 8.359, 21.961], [7.34, 6.609, 23.956], [2.082, 6.609, 23.962], [3.736, 10.167, 20.266], [7.656, 8.358, 22.137], [10.183, 1.362, 21.943], [0.929, 4.427, 17.856], [8.988, 2.898, 20.212], [10.184, 8.363, 21.945], [9.02, 6.526, 16.671], [6.226, 3.191, 19.952], [6.193, 8.356, 23.54], [7.821, 6.674, 18.512], [7.339, 3.11, 23.958], [0.935, 8.36, 23.532], [3.853, 6.639, 20.33], [3.524, 10.112, 22.444], [4.895, 10.112, 23.916], [6.579, 8.4, 18.115], [2.081, 10.11, 23.965], [2.594, 10.273, 18.462], [3.752, 4.663, 18.257], [5.156, 1.383, 19.835], [6.58, 1.289, 18.291], [10.142, 6.61, 23.899], [4.895, 6.611, 23.921], [1.06, 3.174, 20.13], [5.071, 8.312, 19.805], [9.029, 10.171, 20.334], [9.828, 4.717, 16.562], [3.798, 1.445, 18.288], [0.01, 4.914, 19.833], [8.772, 3.11, 22.425], [10.4, 1.345, 19.758], [2.408, 1.361, 22.15], [10.184, 4.857, 21.947], [9.077, 1.165, 18.2], [2.41, 8.363, 22.151], [4.934, 4.864, 21.962], [1.301, 1.475, 18.237], [10.139, 10.115, 23.898], [7.655, 1.358, 22.146], [8.953, 4.823, 18.602], [7.706, 10.091, 18.749], [1.048, 9.94, 19.726], [0.149, 2.559, 13.783], [4.983, 2.091, 14.482], [2.397, 2.705, 14.53], [6.525, 4.973, 18.072], [1.922, 0.97, 15.567], [2.592, 6.648, 17.887], [4.719, 10.449, 14.271], [9.139, 1.005, 15.797], [0.094, 8.067, 16.547], [6.811, 2.661, 15.313], [2.535, 8.773, 14.955], [1.155, 5.272, 13.426], [3.814, 8.623, 18.185], [3.782, 3.217, 12.298], [4.831, 7.743, 16.327], [3.949, 6.66, 13.823], [5.39, 4.897, 16.271]]}, "structure_after_r2SCAN": {"cell_angstrom": [10.5, 10.5, 29.0], "elements": "O O O O O Si Si O O O O O O O Si O O Si O O O Si Si Si Si O O Si O O O Si O Si O O O O O O O Si O O O Si O Si O O Si Si O O Si O Si O O Si Si O O O Si O Si O O Si O Si Hf Hf Hf Hf Hf O O O O Hf O O Hf O Hf Hf Hf O O O O Hf O Hf O O O O O O O O O O O O O O O Hf Hf O Hf O Hf O O O Hf O Hf O O O O Hf O Hf O Hf Hf Hf O O O O O O O O O Hf O Ag O O O Ag Ag Ag Ag Ag Ag Ag Ag O O Ag Ag Ag", "tags": "111011110011111000011110100010110000011011011000010000010010110001100001212121212122212122111222111222212211211212212212111122111111212212212211111111111111111111", "positions_angstrom": [[3.401, 8.939, 12.984], [2.438, 7.31, 9.987], [2.448, 4.765, 9.724], [6.349, 4.383, 5.513], [6.884, 8.98, 9.027], [3.078, 5.981, 10.67], [3.63, 3.475, 13.701], [4.734, 6.092, 10.792], [3.03, 7.819, 5.865], [0.044, 4.913, 8.243], [0.033, 0.315, 9.674], [7.932, 0.644, 13.798], [7.806, 10.188, 11.284], [7.19, 4.906, 11.012], [2.803, 9.941, 11.882], [4.617, 9.996, 6.034], [5.6, 1.878, 5.519], [1.66, 4.864, 8.3], [2.139, 3.711, 7.267], [4.225, 4.942, 14.108], [7.133, 7.545, 11.142], [7.578, 3.4, 10.527], [2.479, 8.662, 9.15], [7.954, 4.515, 5.777], [6.344, 6.212, 10.526], [3.749, 8.804, 8.214], [10.024, 2.492, 7.199], [2.183, 3.877, 5.646], [6.407, 2.875, 9.605], [4.959, 3.397, 7.592], [1.207, 10.213, 12.13], [8.201, 0.952, 12.273], [3.728, 3.622, 5.217], [8.817, 10.15, 5.913], [9.662, 0.844, 5.182], [1.021, 2.878, 5.051], [1.15, 9.013, 8.212], [3.64, 0.828, 12.023], [6.468, 6.359, 8.923], [2.187, 6.271, 7.704], [7.571, 2.388, 11.792], [3.226, 2.151, 11.135], [5.723, 0.973, 7.992], [9.315, 8.592, 9.734], [2.811, 9.754, 10.284], [6.803, 7.678, 8.064], [1.872, 5.429, 5.238], [10.202, 9.527, 8.696], [5.679, 7.827, 6.895], [1.602, 2.039, 10.924], [5.149, 3.364, 5.965], [10.038, 2.383, 5.571], [9.385, 9.998, 7.414], [8.171, 4.303, 7.393], [5.798, 0.552, 6.41], [3.926, 2.093, 9.683], [9.48, 3.697, 8.141], [8.848, 3.365, 5.031], [9.796, 1.334, 12.012], [4.233, 8.568, 6.7], [7.808, 8.845, 10.374], [8.978, 3.316, 9.655], [7.244, 10.468, 6.03], [8.555, 5.945, 5.261], [9.135, 7.288, 5.98], [2.518, 5.966, 12.14], [5.213, 2.308, 8.744], [8.223, 7.359, 7.339], [0.26, 7.228, 6.158], [1.817, 6.752, 6.193], [8.934, 8.699, 5.178], [0.539, 0.827, 11.113], [0.405, 2.033, 23.086], [4.564, 5.633, 19.342], [2.999, 3.783, 22.001], [9.872, 8.982, 19.473], [8.247, 7.283, 21.977], [3.218, 3.756, 19.869], [1.883, 5.532, 21.705], [8.499, 7.344, 19.85], [7.128, 5.534, 21.693], [1.992, 3.792, 18.21], [4.37, 3.787, 23.474], [6.812, 10.777, 23.511], [5.664, 2.031, 23.097], [5.742, 10.72, 19.669], [3.0, 7.285, 21.998], [7.232, 3.734, 18.165], [8.245, 10.783, 21.976], [1.556, 3.781, 23.522], [0.477, 7.37, 19.098], [5.808, 7.331, 19.482], [7.949, 3.952, 16.209], [5.664, 5.533, 23.094], [9.614, 3.783, 23.452], [0.409, 5.53, 23.088], [1.079, 10.209, 16.302], [9.801, 4.999, 14.298], [8.586, 9.154, 17.95], [4.409, 2.039, 21.515], [4.41, 9.033, 21.514], [6.813, 7.283, 23.508], [1.555, 7.283, 23.514], [3.216, 10.837, 19.818], [7.129, 9.032, 21.69], [9.656, 2.036, 21.496], [0.464, 5.117, 17.395], [8.482, 3.563, 19.78], [9.657, 9.037, 21.498], [8.449, 7.153, 16.194], [5.71, 3.861, 19.537], [5.666, 9.03, 23.092], [7.342, 7.339, 18.085], [6.812, 3.784, 23.51], [0.408, 9.034, 23.085], [3.335, 7.308, 19.878], [2.998, 10.786, 21.997], [4.368, 10.786, 23.469], [6.068, 9.062, 17.648], [1.554, 10.784, 23.518], [2.086, 10.943, 18.032], [3.277, 5.33, 17.799], [4.65, 2.059, 19.39], [6.1, 1.98, 17.879], [9.615, 7.284, 23.452], [4.369, 7.285, 23.474], [0.558, 3.856, 19.67], [4.538, 8.976, 19.364], [8.508, 10.829, 19.889], [9.336, 5.375, 16.127], [3.306, 2.107, 17.839], [-0.458, 5.611, 19.403], [8.246, 3.784, 21.978], [9.909, 2.016, 19.33], [1.881, 2.035, 21.702], [9.657, 5.531, 21.5], [8.603, 1.802, 17.78], [1.884, 9.037, 21.704], [4.407, 5.538, 21.515], [0.804, 2.138, 17.803], [9.613, 10.789, 23.451], [7.128, 2.033, 21.699], [8.504, 5.51, 18.17], [7.196, 10.758, 18.305], [0.534, 10.616, 19.294], [-0.308, 3.019, 13.511], [4.66, 2.368, 14.296], [2.109, 3.199, 14.197], [6.076, 5.611, 17.705], [1.542, 1.433, 15.108], [2.066, 7.281, 17.304], [4.424, 10.743, 14.457], [8.755, 1.382, 15.606], [-0.472, 8.676, 16.05], [6.509, 3.086, 14.941], [2.135, 9.078, 14.82], [0.854, 5.626, 13.195], [3.296, 9.285, 17.742], [3.674, 3.398, 12.034], [4.559, 8.232, 16.061], [3.76, 6.956, 13.708], [5.061, 5.411, 15.911]]}, "run_times": ["melt and quench of 2 cells with the learned potential PET-MAD, 64 runs (162 atoms): 2,714 to 6,648 s each on 4 vCPUs (AMD EPYC, Intel Xeon).", "r²SCAN relaxation, 126 runs (162 atoms): 126 to 1,139 s each on 16 vCPUs (AMD EPYC, Intel Xeon).", "HSE06 single point, 3 runs (162 atoms): 479 to 527 s each on 16 vCPUs (AMD EPYC)."]}